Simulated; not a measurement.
{"formula": "LaNi5Sn", "space_group": "P6_3/mmc", "property": "electric field gradients and quadrupole couplings", "method": {"name": "r²SCAN", "program": "our DFT code", "known_error": "In our tests on 74 crystals, none a known magnet or with a U, 83 quadrupole couplings lay typically 10% from the measured ones, but small ones can be far off, and in four salts with nearly degenerate d orbitals Fe's Mössbauer splittings were mostly 1.6 to 3 times too large."}, "notes": ["The gradients are for atoms at rest. Vzz is the tensor's principal value of largest size. A coupling is the size of eQVzz/h, for the isotope's tabulated quadrupole moment Q (Stone, IAEA, INDC(NDS)-0833, 2021). A site's number counts its element's sites in the structure's order.", "Spin–orbit coupling is left out, which can move the gradients at and beside Sn. In our tests it moved some heavy elements' by next to nothing, and Bi's in Bi₂Se₃ by over half.", "The gradient at Ni1, Ni2, Ni3 and Ni4 is less sure than the known error says. In our repeats of gradients over 0.3 × 10²¹ V/m² that passed our other checks, our DFT code's and VASP's sizes differed by over a quarter at 17 of 48 sites of Ni and 12 of 44 of Ir, against 4% of all others.", "The gradients are those of the magnetic state, whose order, uneven filling of the orbitals or slight distortion can give a site a gradient or an asymmetry that the structure's symmetry forbids. Where it makes a site's atoms differ, the largest is given. An NQR line leaves out the hyperfine field of that order, which would split it.", "The remaining notes are on the crystal's structure and ground state.", "r²SCAN can give a metal moments that are too large, or that the real one lacks, and can choose the wrong order."], "caution": "Some of these results are doubtful; see the notes after them.", "values": {"sites": {"La1": {"Vzz_1e21_V_per_m2": -2.06, "asymmetry": 0.0, "Vzz_axis": "along c", "isotope": "139La", "quadrupole_coupling_size_MHz": 10.3, "highest_NQR_line_MHz": 2.2}, "La2": {"Vzz_1e21_V_per_m2": -1.92, "asymmetry": 0.0, "Vzz_axis": "along c", "isotope": "139La", "quadrupole_coupling_size_MHz": 9.55, "highest_NQR_line_MHz": 2.05}, "Ni1": {"Vzz_1e21_V_per_m2": -1.93, "asymmetry": 0.0, "isotope": "61Ni", "quadrupole_coupling_size_MHz": 7.58, "highest_NQR_line_MHz": 3.79}, "Ni2": {"Vzz_1e21_V_per_m2": -0.44, "asymmetry": 0.0, "isotope": "61Ni", "quadrupole_coupling_size_MHz": 1.74, "highest_NQR_line_MHz": 0.868}, "Ni3": {"Vzz_1e21_V_per_m2": -1.57, "asymmetry": 0.0, "isotope": "61Ni", "quadrupole_coupling_size_MHz": 6.14, "highest_NQR_line_MHz": 3.07}, "Ni4": {"Vzz_1e21_V_per_m2": -2.02, "asymmetry": 0.4, "isotope": "61Ni", "quadrupole_coupling_size_MHz": 7.93, "highest_NQR_line_MHz": 4.07}, "Sn": {"Vzz_1e21_V_per_m2": -10.8, "asymmetry": 0.0}}}, "structure": {"cell": {"a": 4.919, "c": 19.723}, "sites": [["La", "2a", 0, 0, 0], ["La", "2c", "1/3", "2/3", 0.25], ["Ni", "2b", 0, 0, 0.25], ["Ni", "2d", "1/3", "2/3", 0.75], ["Ni", "4f", "1/3", "2/3", 0.5451], ["Ni", "12k", 0.1665, 0.333, 0.6472], ["Sn", "4f", "1/3", "2/3", 0.0875]], "relaxed_in": "r²SCAN", "starting_structure": "a calculated one from the Materials Project"}, "ground_state": {"method": "r²SCAN", "program": "our DFT code", "energy_above_hull_meV_per_atom": 23, "magnetic_order": "antiferromagnetic", "kind_of_order_is_decided_in_this_method": false}, "notes_on_the_results": {"notes": ["At Ni1, Ni2, Ni3, Ni4 and Sn, a coarser mesh of k-points may change the gradient by up to a quarter, or by 0.04 × 10²¹ V/m² where it is small.", "The remaining notes are on the crystal's structure and ground state.", "The magnetic order is undecided, since the lowest states are too close to rank with confidence."]}, "run_times": {"this_property": ["Our DFT code, r²SCAN single point with electric field gradients, 2 runs (28 atoms, spin-polarised): 2.5 min (243 k-points) and 4.0 min (363 k-points) on 16 vCPUs (AMD EPYC)."]}}